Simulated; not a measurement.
{"formula": "AcP3O9", "space_group": "C222_1", "property": "Bader charges", "method": {"name": "r²SCAN, with Bader's analysis of the density", "program": "our DFT code", "known_error": "In our tests on over 100 crystals, our DFT code's and VASP's mean charges of an element differed by 0.01 e in the median, and by about 0.3 e at most, in perchlorates, where our DFT code's match a calculation with all the electrons."}, "notes": ["Sites are numbered by element in the order of the structure's list, and are given only where an element's atoms differ by 0.05 e or more.", "A Bader charge is not an oxidation state: in a salt it's usually smaller, and in an alloy it also counts how the atoms share the space.", "Our own script averages the atoms' charges, and gives any maximum of the density on a bond between two like atoms of a non-metal or metalloid to those atoms.", "The values leave out spin–orbit coupling.", "The remaining notes are on the crystal's structure and ground state.", "The gap in r²SCAN is typically 20 to 30% too narrow, by our tests."], "caution": "The crystal's structure or ground state is in some doubt; see the notes after the results.", "structure": {"cell": {"a": 8.85, "b": 11.516, "c": 7.575}, "sites": [["Ac", "4a", 0.1292, 0, 0], ["P", "4a", 0.7459, 0, 0], ["P", "8c", 0.0041, 0.3278, 0.4475], ["O", "4b", 0, 0.378, 0.25], ["O", "8c", 0.0278, 0.2017, 0.0485], ["O", "8c", 0.1391, 0.3928, 0.9656], ["O", "8c", 0.1432, 0.3721, 0.5331], ["O", "8c", 0.1595, 0.0174, 0.6627]], "relaxed_in": "r²SCAN", "starting_structure": "a calculated one from the Alexandria database"}, "values": {"mean_charges_e": {"Ac": 2.49, "P": 3.89, "O": -1.57}, "charges_of_unlike_sites_e": {"O1": -1.62, "O2": -1.55, "O3": -1.61, "O4": -1.55, "O5": -1.56}, "mean_basin_volumes_Å3": {"Ac": 21.6, "P": 2.9, "O": 17.2}}, "ground_state": {"method": "r²SCAN", "program": "our DFT code", "energy_above_hull_meV_per_atom": 0, "magnetic_order": "none"}, "notes_on_the_results": {"notes": ["The basins leave out 4% of the cell, where the density is under 0.001 electrons per bohr³.", "The remaining notes are on the crystal's structure and ground state.", "Learned potentials relaxed some other structures of this formula and put them higher, and DFT didn't calculate them, so one may still be lower."]}, "run_times": {"this_property": ["Our DFT code, r²SCAN single point with Bader charges (26 atoms, 5×5×5 k-mesh): 17 s on 16 vCPUs (AMD EPYC)."]}}